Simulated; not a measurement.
{"formula": "Sc9Zr4Al11", "space_group": "Cmmm", "property": "plasma frequency and Fermi velocity", "method": {"name": "r²SCAN", "program": "The DFT code and BoltzTraP2 26.3.1", "known_error": "In our tests on 28 metals, its plasma frequencies missed the measured ones by 13% in the median and were mostly too high, most of all in the magnets Fe and FeSn, at 1.7 and 2.6 times the measured."}, "notes": ["BoltzTraP2 interpolated the bands from 1440 irreducible k-points. The sums over the Fermi surface are at 300 K, without spin–orbit coupling. The plasma frequency is Drude's, unscreened. All electrons are taken to have one mean free path λ, which isn't calculated. Correlations that make electrons heavier are left out.", "These are the figures of the magnetic order that is given, and can change much with that order."], "caution": "The crystal's structure or ground state is in some doubt; see the notes after the results.", "structure": {"cell": {"a": 16.821, "b": 18.515, "c": 3.044}, "sites": [["Sc", "2a", 0, 0, 0], ["Sc", "8p", 0.1195, 0.4124, 0], ["Sc", "8p", 0.1197, 0.2428, 0], ["Zr", "8p", 0.1491, 0.0831, 0], ["Al", "2c", 0.5, 0, 0.5], ["Al", "4h", 0.2642, 0, 0.5], ["Al", "4j", 0, 0.1422, 0.5], ["Al", "4j", 0, 0.3301, 0.5], ["Al", "8q", 0.2437, 0.3254, 0.5]], "relaxed_in": "r²SCAN", "starting_structure": "a calculated one from the Alexandria database"}, "values": {"plasma_frequency_eV": 2.06, "rms_fermi_velocity_1e5_m_per_s": 2.4, "resistivity_times_mean_free_path_1e-16_ohm_m2": 30.7, "lowest_plasma_frequency_eV": 1.59, "highest_plasma_frequency_eV": 2.49, "resistivity_times_mean_free_path_along_best_axis_1e-16_ohm_m2": 23.1, "resistivity_times_mean_free_path_along_worst_axis_1e-16_ohm_m2": 44.4, "spin_polarisation_of_current_percent": 6}, "ground_state": {"method": "r²SCAN", "program": "dft", "energy_above_hull_meV_per_atom": 84, "magnetic_order": "ferrimagnetic", "kind_of_order_is_decided_in_this_method": false}, "notes_on_the_results": {"notes": ["The plasma frequency is 2.49 eV along c, 2.00 along b and 1.59 along a, with a root mean square of 2.06.", "The resistivity times λ is 23.1 × 10⁻¹⁶ Ω m² along c, 31.3 along b and 44.4 along a, with a harmonic mean of 30.7.", "The mean plasma frequency is 1.50 eV for the majority spin and 1.42 eV for the minority spin, which add in squares. In these sums the two spins have 0.28 and 0.28 states per eV and atom, with root-mean-square velocities of 2.47 and 2.33 × 10⁵ m/s. With one relaxation time, the current's spin polarisation is 6%, in favour of the majority spin.", "The remaining notes are on the crystal's structure and ground state.", "The magnetic order is undecided, since the lowest states are too close to rank with confidence. DFT often gives a metal weak moments that the real one lacks, so this one's may not be real."]}, "run_times": {"this_property": ["r²SCAN single point with band energies, 12 runs (24 atoms, 180 k-points, spin-polarised): from 78 s (bands at 40 k-points) to 3.5 min (bands at 320 k-points) on 16 vCPUs (AMD EPYC), summing to 29 min.", "BoltzTraP2, band interpolation and Boltzmann transport, 5 runs (24 atoms, 25 bands): from 5 s (40 irreducible k-points) to 17 s (1,440 irreducible k-points) on 4 vCPUs (AMD EPYC), summing to 39 s.", "Together these used 7.8 vCPU-hours."]}}